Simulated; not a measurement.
{"formula": "NaBrO2·3H2O", "space_group": "P-1", "property": "large polarons", "method": {"name": "r²SCAN+rVV10, by Fröhlich's model and Feynman's solution of it, from the band masses, the Born charges and the vibrations at Γ, with the response to a field in r²SCAN", "program": "dft", "known_error": "In our tests on six simple semiconductors and halides, the electrons' coupling lay within 20% of the value that follows from measurements in five (listed by Devreese, arXiv:cond-mat/0004497) and was half of it in CuCl (whose measured phonon we took from memory), and holes, edges of d or f bands and compounds of Pb, Bi or Po weren't tested."}, "notes": ["Spin–orbit coupling is left out. Where an edge is made of the levels of Br, other than s levels, it can change that carrier's mass severalfold, and the other values change with the mass.", "Masses are in electron masses, at the polar phonons' energy from each band edge, and α is the Fröhlich coupling. The model leaves out short-range forces, which can trap a carrier whatever its α.", "Here k is in the reciprocal vectors of the cell that is given.", "The remaining notes are on the crystal's structure and ground state.", "The gap in r²SCAN+rVV10 is typically 20 to 30% too narrow, by our tests."], "caution": "Some of these results are doubtful; see the notes after them.", "structure": {"cell": {"a": 5.262, "b": 6.392, "c": 8.77, "alpha": 72.18, "beta": 86.57, "gamma": 69.93}, "sites": [["Na", "2i", 0.2313, 0.0455, 0.0993], ["H", "2i", 0.0929, 0.9233, 0.6491], ["H", "2i", 0.1197, 0.8264, 0.4326], ["H", "2i", 0.2009, 0.1712, 0.7613], ["H", "2i", 0.2412, 0.5947, 0.0635], ["H", "2i", 0.3036, 0.3721, 0.7611], ["H", "2i", 0.3646, 0.7283, 0.9167], ["Br", "2i", 0.3728, 0.3376, 0.3804], ["O", "2i", 0.0097, 0.9259, 0.3336], ["O", "2i", 0.2181, 0.7523, 0.99], ["O", "2i", 0.3005, 0.6521, 0.6168], ["O", "2i", 0.3184, 0.2116, 0.8216], ["O", "2i", 0.3235, 0.3185, 0.1934]], "relaxed_in": "r²SCAN+rVV10", "starting_structure": "a calculated one from the Materials Project"}, "values": {"electron_frohlich_coupling": 6.89, "electron_polaron_binding_meV": null, "electron_polaron_mass_m_e": null, "hole_frohlich_coupling": 8.58, "hole_polaron_binding_meV": null, "hole_polaron_mass_m_e": null, "mean_longitudinal_polar_phonon_meV": 43}, "ground_state": {"method": "r²SCAN+rVV10", "program": "dft", "energy_above_hull_meV_per_atom": 70, "magnetic_order": "none"}, "notes_on_the_results": {"notes": ["ε∞ is 2.40 and ε₀ is 4.74, and 1/ε∞ − 1/ε₀, as a mean over directions, is 0.205. The longitudinal polar modes that screen most lie between 9 and 108 meV. One mean stands for them only roughly.", "Electrons, at the zone-boundary point k = (0.5, 0, −0.5): the conductivity mass is 1.4, and α uses ⟨√m⟩² = 2.6. Summed over the polar modes, α is 6.89, and with a mean phonon of 43 meV the length √(ħ/2mω) is 5.9 Å. The polaron is bound by 341 meV, and its mass is 200. With the band's anisotropy, the coupling is taken to add to the polaron's mass as α = 10.40 would in a round band. By direction and band, the masses run from about 0.56 to 24 or more, so one mass stands for them only roughly. The polaron's binding and mass count as no value, since so strongly coupled a carrier may well trap itself and hop, which a large polaron's model doesn't describe.", "Holes, at the zone-boundary point k = (0, 0.5, 0): the conductivity mass is 4.0, and α uses ⟨√m⟩² = 4.4. Summed over the polar modes, α is 8.58, and with a mean phonon of 44 meV the length √(ħ/2mω) is 4.4 Å. The polaron is bound by 472 meV, and its mass is 470. With the band's anisotropy, the coupling is taken to add to the polaron's mass as α = 10.10 would in a round band. By direction and band, the masses run from about 2.4 to 11 or more, so one mass stands for them only roughly. The polaron's binding and mass count as no value, since so strongly coupled a carrier may well trap itself and hop, which a large polaron's model doesn't describe."]}, "run_times": {"this_property": ["r²SCAN+rVV10 finite-difference Γ-point phonons with their ground state (26 atoms, 60 k-points): 4.6 min on 16 vCPUs (AMD EPYC).", "r²SCAN DFPT permittivity and Born charges with their ground state (26 atoms, 60 k-points, further k-points of its own for the field's response): 17 s on 16 vCPUs (AMD EPYC).", "r²SCAN+rVV10 single point with band energies, 2 runs (26 atoms, 48 k-points, bands at 189 k-points): 11 to 16 s each on 16 vCPUs (AMD EPYC).", "Together these used 85 vCPU-minutes."]}}